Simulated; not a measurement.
{"property": "how strain changes a hop's barrier", "host": "zinc-blende CdTe", "formula": "CdTe", "defect": "an interstitial Br", "symbol": "Br_i", "method": "Plane-wave PAW DFT, in a supercell of 256 sites with one k-point away from Γ, Gaussian smearing of 0.01 eV and no symmetry, at 0 K and without vibrations, dispersion or spin–orbit coupling. The starts are the lowest form and the highest saddle of the lowest path for long-range travel that a search with elastic bands had found in r²SCAN, without strain and with an older build. r²SCAN relaxed the atoms to 0.005 eV/Å without strain, and to 0.01 at each strain of the series. The saddle, to twice those forces, came from a minimum-mode search that tested its curvature and order once but not its ends, and was mostly followed by relaxations across that mode and our own Newton steps along it. HSE06 and PBEsol each moved the atoms again, without strain. Each method has its own lattice and elastic constants, and its cutoff's middle is 450 eV in r²SCAN, 390 eV in HSE06 and 390 eV in PBEsol. Each relaxed cell was searched for lower electronic states. A strained one starts from the unstrained structure and magnetic order, so another form may come lower under strain. Dipoles come from the stress less the perfect supercell's, averaged over the defect's own symmetry. Charged formation energies have Kumagai and Oba's correction, with r²SCAN's static permittivity and its slope in the strain. Their dipoles take the band edge's own slope, in place of the program's estimated offset. A barrier is a plain difference of energies.", "known_error": "This kind missed its check against measurements. The main methods missed five measured migration volumes, all small, by 93% of their mean size on average. Only one was in a host with a gap, germanium, where r²SCAN has the right sign but over twice the size. No saddle's anisotropy was checked. A migration volume can depend on the supercell's size, mostly in oxides and Ge. In r²SCAN a larger supercell changed 13 of 77 migration volumes by over 10% and 0.5 Å³, with a median of 19% among those. Ten of them were among the 32 in oxides, and two among the five in Ge.", "definitions": "Strain and stress are positive in tension. The conventional cell's a lies along x and its b in the plane of x and y, and tensors are listed as xx, yy, zz, yz, xz and xy. The elastic dipole is minus the formation energy's slope in the strain, with the atoms' chemical potentials fixed. The relaxation volume is that energy's slope in the pressure, where 1 Å³ is 6.24 meV/GPa. It's the crystal's change of volume at a fixed number of sites. An atom's listed neighbours are only its nearest, and may leave out bonds that are over about a tenth longer. A charged defect's values depend on where its electrons go, and have the Fermi level tied to the valence band's top unless they name the conduction band. Where a strain splits either edge, dipoles and slopes take its mean. The barrier is the saddle's energy over the lowest form's, which needn't lie beside it, and leaves out the defect's formation. The migration dipole is the saddle's less the mean over the lowest form's orientations, and a positive migration volume means that pressure raises the barrier. Under biaxial strain the crystal is a film on the named plane with a free face, and under uniaxial stress a bar along the named direction with free sides, both by linear elasticity. Slopes are for the printed orientation under each equivalent plane or direction. The series takes at each sign the one that lowers the energy most, as if the defect could turn, and does so for the form and the saddle separately, so it gives the easiest copy of this hop, which needn't be enough for long-range travel. The barrier's slopes hold only while a strain splits the lowest form's orientations by less than kT.", "notes": ["This charge needn't be the stable one at a given Fermi level.", "The test that the saddle is of first order didn't settle."], "host_crystal": {"space_group": "F-43m", "a_b_c_Å": {"r²SCAN": [6.557, 6.557, 6.557], "HSE06": [6.564, 6.564, 6.564], "PBEsol": [6.489, 6.489, 6.489]}, "volume_per_atom_Å3": {"r²SCAN": 35.25, "HSE06": 35.35, "PBEsol": 34.16}, "bulk_modulus_GPa": {"r²SCAN": 40, "HSE06": 40, "PBEsol": 41}, "elastic_constants_in_r²SCAN_GPa": {"C11": 52, "C12": 35, "C44": 20}, "band_gap_eV": {"r²SCAN": 1.17, "HSE06": 1.5, "PBEsol": 0.65}, "gap_under_pressure_meV_per_GPa": {"r²SCAN": 79.7, "HSE06": 86.0, "PBEsol": 70.5}}, "lowest_form": {"charge": -1, "net_spin_μB": 0, "structure_in_r²SCAN": {"point_group_within_0.04_Å": "-43m", "in_words": "One Br lies between the sites, with 4 Cd at 2.80 Å.", "nearest_atoms_Å": ["Br 0.00 0.00 0.00", "Cd 1.62 -1.62 1.62", "Cd -1.62 1.62 1.62", "Cd -1.62 -1.62 -1.62", "Cd 1.62 1.62 -1.62"]}, "Bader_charges_and_volumes_in_r²SCAN": "Br -0.63 e and 27.4 Å³; the perfect host's Cd +0.62 e and 24.9 Å³; the perfect host's Te -0.62 e and 45.6 Å³", "elastic_dipole_eV": {"r²SCAN": [7.6, 7.6, 7.6, 0.0, 0.0, 0.0], "HSE06": [7.3, 7.3, 7.3, 0.0, 0.0, 0.0], "PBEsol": [7.1, 7.1, 7.1, 0.0, 0.0, 0.0]}, "relaxation_volume_Å3": {"r²SCAN": 30.3, "HSE06": 29.8, "PBEsol": 27.6}, "relaxation_volume_with_the_Fermi_level_at_the_conduction_band_Å3": {"r²SCAN": 17.5, "HSE06": 16.0, "PBEsol": 16.3}}, "saddle": {"charge": -1, "net_spin_μB": 0, "structure_in_r²SCAN": {"point_group_within_0.04_Å": "mm2", "in_words": "One Br lies between the sites, with 1 Cd at 2.87 Å, 4 Cd at 3.12 Å, 4 Te at 3.23 to 3.27 Å and 1 Cd at 3.37 Å. The host's other largest moves are Te by 0.52 Å, Te by 0.52 Å, Cd by 0.43 Å and Cd by 0.43 Å.", "nearest_atoms_Å": ["Br 0.00 0.00 0.00", "Cd 0.00 -2.87 0.00", "Cd 0.06 0.17 -3.12", "Cd -0.06 0.17 3.12", "Cd -3.12 0.17 0.06", "Cd 3.12 0.17 -0.06", "Te 1.95 -1.70 -1.95", "Te -1.95 -1.70 1.95", "Te -1.81 2.03 -1.81", "Te 1.81 2.03 1.81", "Cd 0.00 3.37 0.00", "Cd -3.54 -3.27 3.54", "Cd 3.54 -3.27 -3.54"]}, "Bader_charges_and_volumes_in_r²SCAN": "Br -0.70 e and 28.8 Å³", "elastic_dipole_eV": {"r²SCAN": [4.4, 4.1, 4.4, 0.0, -2.0, 0.0], "HSE06": [4.7, 4.2, 4.7, 0.0, -2.3, 0.0], "PBEsol": [3.9, 3.7, 3.9, 0.0, -1.4, 0.0]}, "relaxation_volume_Å3": {"r²SCAN": 17.1, "HSE06": 18.3, "PBEsol": 14.8}, "relaxation_volume_with_the_Fermi_level_at_the_conduction_band_Å3": {"r²SCAN": 4.3, "HSE06": 4.6, "PBEsol": 3.5}}, "hop": {"largest_moves_between_its_ends": "Br by (-3.3, 0.0, -3.3) Å", "barrier_eV": {"r²SCAN": 0.64, "HSE06": 0.66, "PBEsol": 0.53}, "migration_dipole_eV": {"r²SCAN": [-3.2, -3.5, -3.2, 0.0, -2.0, 0.0], "HSE06": [-2.6, -3.2, -2.6, 0.0, -2.3, 0.0], "PBEsol": [-3.3, -3.4, -3.3, 0.0, -1.4, 0.0]}, "migration_volume_Å3": {"r²SCAN": -13.1, "HSE06": -11.4, "PBEsol": -12.8}, "slopes_of_the_barrier": {"meV_per_%_of_biaxial_strain": {"(0 0 1), (1 0 0)": {"r²SCAN": 24, "HSE06": 24, "PBEsol": 23}, "(0 1 0)": {"r²SCAN": 17, "HSE06": 11, "PBEsol": 19}}, "meV_per_%_of_strain_under_uniaxial_stress": {"[1 1 0], [1 -1 0], [0 1 1], [0 1 -1]": {"r²SCAN": 12, "HSE06": 12, "PBEsol": 11}, "[1 0 -1]": {"r²SCAN": -12, "HSE06": -17, "PBEsol": -5}, "[1 0 1]": {"r²SCAN": 28, "HSE06": 28, "PBEsol": 23}}}, "classical_rates_with_an_assumed_prefactor_of_1e13_per_s": {"at_400_°C": {"log10_of_hops_per_s": {"r²SCAN": 8.2, "HSE06": 8.0, "PBEsol": 9.1}, "factor_at_1_GPa_of_pressure": {"r²SCAN": 4.1, "HSE06": 3.4, "PBEsol": 4.0}, "range_of_the_methods_in_decades": 1.0}}}, "agreement_of_the_methods": "Each of the defect's volumes and slopes has 3 methods. Of the 10 that aren't close to zero, they agree on every sign, and their range is a median 16% of the largest size.", "series_in_r²SCAN": {"hydrostatic_pressure": {"volume_change_%": [-1.5, 0.0, 1.5], "pressure_GPa": [0.63, 0.0, -0.58], "lowest_form": {"mean_distance_from_Br_to_its_4_nearest_Cd_Å": [2.791, 2.801, 2.811]}, "saddle": {"mean_distance_from_Br_to_its_5_nearest_Cd_Å": [3.051, 3.073, 3.095]}, "barrier_eV": [0.586, 0.638, 0.685]}, "biaxial_strain_on_(0 0 1)_unless_another_is_named": {"strain_%": [-2.0, -1.0, 0.0, 1.0, 2.0], "stress_GPa": [-0.84, -0.41, 0.0, 0.38, 0.74], "volume_change_per_unit_strain": 0.65, "lowest_form": {"mean_distance_from_Br_to_its_4_nearest_Cd_Å": [2.792, 2.797, 2.801, 2.806, 2.81]}, "saddle": {"plane": ["(0 0 1)", "(0 0 1)", null, "(0 1 0)", "(0 1 0)"], "mean_distance_from_Br_to_its_5_nearest_Cd_Å": [3.07, 3.07, 3.073, 3.094, 3.12]}, "barrier_eV": [0.556, 0.605, 0.638, 0.646, 0.639]}, "uniaxial_stress_along_[1 1 0]_unless_another_is_named": {"strain_%": [-1.0, 0.0, 1.0], "stress_GPa": [-0.4, 0.0, 0.39], "volume_change_per_unit_strain": 0.33, "lowest_form": {"mean_distance_from_Br_to_its_4_nearest_Cd_Å": [2.799, 2.801, 2.803]}, "saddle": {"direction": ["[1 0 1]", null, "[1 0 -1]"], "mean_distance_from_Br_to_its_5_nearest_Cd_Å": [3.055, 3.073, 3.08]}, "barrier_eV": [0.606, 0.638, 0.617]}}, "run_times": ["r²SCAN relaxation and search for lower states of the perfect supercell, in the DFT code (256 atoms): 874 s on 32 vCPUs (Intel Xeon).", "r²SCAN relaxation and search for lower states, in the DFT code (257 atoms): 796 s on 32 vCPUs (AMD EPYC 9755).", "r²SCAN relaxations and searches for lower states under strain of the perfect supercell, in the DFT code, 6 runs (256 atoms): 649 to 2,309 s each on 32 vCPUs (AMD EPYC, AMD EPYC 9755).", "r²SCAN relaxations and searches for lower states under strain, in the DFT code (257 atoms): 5,682 s on 32 vCPUs (Intel Xeon 6975P-C).", "r²SCAN saddle search and search for lower states, in the DFT code (257 atoms): 4,042 s on 32 vCPUs (AMD EPYC 9755).", "r²SCAN saddle searches and searches for lower states under strain, in the DFT code (257 atoms): 7,048 s on 32 vCPUs (AMD EPYC 9755).", "HSE06 relaxation and search for lower states of the perfect supercell, in the DFT code (256 atoms): 171 s on one H100.", "HSE06 relaxation and search for lower states, in the DFT code (257 atoms): 172 s on one H100.", "HSE06 saddle search and search for lower states, in the DFT code (257 atoms): 188 s on one H100.", "PBEsol relaxation and search for lower states of the perfect supercell, in the DFT code (256 atoms): 576 s on 32 vCPUs (AMD EPYC 9755).", "PBEsol relaxation and search for lower states, in the DFT code (257 atoms): 493 s on 32 vCPUs (Intel Xeon 6975P-C).", "PBEsol saddle search and search for lower states, in the DFT code (257 atoms): 720 s on 32 vCPUs (Intel Xeon 6975P-C)."]}